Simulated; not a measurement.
{"formula": "Mg2MnCr3S8", "space_group": "R-3m", "property": "plasma frequency and Fermi velocity", "method": {"name": "r²SCAN", "program": "The DFT code and BoltzTraP2 26.3.1", "known_error": "In our tests on 28 metals, its plasma frequencies missed the measured ones by 13% in the median and were mostly too high, most of all in the magnets Fe and FeSn, at 1.7 and 2.6 times the measured."}, "notes": ["BoltzTraP2 interpolated the bands from 85 irreducible k-points. The sums over the Fermi surface are at 300 K, without spin–orbit coupling. The plasma frequency is Drude's, unscreened. All electrons are taken to have one mean free path λ, which isn't calculated. Correlations that make electrons heavier are left out.", "These are the figures of the magnetic order that is given, and can change much with that order.", "The remaining notes are on the crystal's structure and ground state.", "Without a U, r²SCAN can turn an insulating sulfide or selenide with moments into a metal, as r²SCAN did GaV₄S₈ in our tests, though most such metals had no gap in HSE06 either.", "r²SCAN can give a metal moments that are too large, or that the real one lacks, and can choose the wrong order."], "caution": "The crystal's structure or ground state is in some doubt; see the notes after the results.", "structure": {"cell": {"a": 7.218, "c": 17.668}, "sites": [["Mg", "6c", 0, 0, 0.3758], ["Mn", "3a", 0, 0, 0], ["Cr", "9d", 0.5, 0, 0.5], ["S", "6c", 0, 0, 0.2378], ["S", "18h", 0.1513, 0.8487, 0.0893]], "relaxed_in": "r²SCAN", "starting_structure": "a calculated one from the Materials Project"}, "values": {"plasma_frequency_eV": 1.3, "rms_fermi_velocity_1e5_m_per_s": 2.38, "resistivity_times_mean_free_path_1e-16_ohm_m2": 79.0, "lowest_plasma_frequency_eV": 1.13, "highest_plasma_frequency_eV": 1.57, "resistivity_times_mean_free_path_along_best_axis_1e-16_ohm_m2": 57.4, "resistivity_times_mean_free_path_along_worst_axis_1e-16_ohm_m2": 97.3, "spin_polarisation_of_current_percent": 100}, "ground_state": {"method": "r²SCAN", "program": "dft", "energy_above_hull_meV_per_atom": 26, "magnetic_order": "ferromagnetic"}, "notes_on_the_results": {"notes": ["The plasma frequency is 1.13 eV in the ab plane and 1.57 along c, with a root mean square of 1.30.", "The resistivity times λ is 97.3 × 10⁻¹⁶ Ω m² in the ab plane and 57.4 along c, with a harmonic mean of 79.0.", "The mean plasma frequency is 1.30 eV for the majority spin and 0.00 eV for the minority spin, which add in squares. In these sums the two spins have 0.22 and 0.00 states per eV and atom. With one relaxation time, the current's spin polarisation is 100%, in favour of the majority spin.", "The remaining notes are on the crystal's structure and ground state.", "The Mn ions lie on a symmetry axis and, by a rough count from the net moment, may have their d level partly filled, and no run started from a Jahn–Teller distortion that alternates from ion to ion. So r²SCAN could have missed a gap that needs such a distortion, or an order of the orbitals or charges."]}, "run_times": {"this_property": ["r²SCAN single point with band energies, 3 runs (14 atoms, 7×7×7 k-mesh, spin-polarised): from 19 s (bands at 44 k-points) to 38 s (bands at 320 k-points) on 16 vCPUs (AMD EPYC), summing to 79 s.", "BoltzTraP2, band interpolation and Boltzmann transport, 2 runs (14 atoms, 2 bands): 2 s (44 irreducible k-points) and 2 s (85 irreducible k-points) on 4 vCPUs (Intel Xeon).", "Together these used 21 vCPU-minutes."]}}